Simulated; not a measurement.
{"formula": "Sn4Te3S", "space_group": "R-3m", "property": "electric field gradients and quadrupole couplings", "method": {"name": "r²SCAN+rVV10", "program": "dft", "known_error": "In our tests on 74 crystals, 83 quadrupole couplings of various elements lay typically 10% from the measured ones, and within 25% four times in five, though small ones can be far off."}, "notes": ["The gradients are for atoms at rest. Vzz is the tensor's principal value of largest size. A coupling is the size of eQVzz/h, for the isotope's tabulated quadrupole moment Q (Stone, IAEA, INDC(NDS)-0833, 2021). A site's number counts its element's sites in the structure's order.", "Spin–orbit coupling is left out, which can move the gradients at and beside Sn and Te. In our tests it moved some heavy elements' by next to nothing, and Bi's in Bi₂Se₃ by over half.", "The remaining notes are on the crystal's structure and ground state.", "The ground state's two gaps alone don't show whether spin–orbit coupling has inverted the bands."], "caution": "The crystal's structure or ground state is in some doubt; see the notes after the results.", "values": {"sites": {"Sn1": {"Vzz_1e21_V_per_m2": -0.41, "asymmetry": 0.0}, "Sn2": {"Vzz_1e21_V_per_m2": 0.0}, "Te1": {"Vzz_1e21_V_per_m2": 4.19, "asymmetry": 0.0}, "Te2": {"Vzz_1e21_V_per_m2": 3.73, "asymmetry": 0.0}, "S": {"Vzz_1e21_V_per_m2": -3.98, "asymmetry": 0.0, "Vzz_axis": "along c", "isotope": "33S", "quadrupole_coupling_size_MHz": 6.67, "highest_NQR_line_MHz": 3.34}}}, "structure": {"cell": {"a": 4.385, "c": 42.671}, "sites": [["Sn", "6c", 0, 0, 0.1317], ["Sn", "6c", 0, 0, 0.3772], ["Te", "3a", 0, 0, 0], ["Te", "6c", 0, 0, 0.2455], ["S", "3b", 0, 0, 0.5]], "relaxed_in": "r²SCAN+rVV10", "starting_structure": "a calculated one from the Alexandria database"}, "ground_state": {"method": "r²SCAN+rVV10", "program": "dft", "energy_above_hull_meV_per_atom": 38, "magnetic_order": "none"}, "notes_on_the_results": {"notes": ["By Löwdin's projections, S's p orbital along the axis of Vzz holds 1.59 electrons, and the two across it 1.49 each on average. These counts move charge from anions to cations, so they compare only between sites with like neighbours, and to about 0.03 electron. In our tests an imbalance of under 0.2 electron followed the gradient poorly.", "At Sn2, Vzz is under 0.005 in size, and is counted as zero.", "At Sn1, Te1 and Te2, a coarser mesh of k-points may change the gradient by up to a quarter, or by 0.04 × 10²¹ V/m² where it is small.", "The remaining notes are on the crystal's structure and ground state.", "The ground state's bands, in r²SCAN+rVV10, touch or overlap only slightly, and that functional can close a real gap."]}, "run_times": {"this_property": ["r²SCAN+rVV10 single point with electric field gradients, 2 runs (8 atoms): 13 s (968 k-points) and 23 s (2,000 k-points) on 16 vCPUs (Intel Xeon).", "r²SCAN+rVV10 single point (8 atoms, 432 k-points): 15 s on 4 vCPUs (AMD EPYC).", "Together these used 11 vCPU-minutes."]}}